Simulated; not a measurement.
{"formula": "PdAsO4", "space_group": "Pnc2", "property": "altermagnetism and spin splitting", "method": {"name": "r²SCAN", "program": "dft", "known_error": "Its classing of a given order agreed with a second analysis for all 137 antiferromagnets in our tests, so it is as sure as the calculated order and structure."}, "notes": ["The remaining notes are on the crystal's structure and ground state.", "r²SCAN can choose the wrong magnetic order, or give one to a crystal that really has none."], "caution": "The crystal's structure or ground state is in some doubt; see the notes after the results.", "structure": {"cell": {"a": 5.223, "b": 4.351, "c": 5.316}, "sites": [["Pd", "2a", 0, 0, 0], ["As", "2b", 0.5, 0, 0.2957], ["O", "4c", 0.2001, 0.2152, 0.26], ["O", "4c", 0.3594, 0.7493, 0.5354]], "relaxed_in": "r²SCAN", "starting_structure": "a calculated one from the Alexandria database"}, "values": {"is_altermagnet": false, "largest_spin_moment_within_a_sphere_μB": 0.5, "best_other_order_less_best_altermagnet_meV_per_magnetic_atom": -58}, "ground_state": {"method": "r²SCAN", "program": "dft", "energy_above_hull_meV_per_atom": 105, "magnetic_order": "antiferromagnetic"}, "notes_on_the_results": {"notes": ["In the calculated order, spins are parallel out to 4.35 Å, and opposed in all of the Pd–Pd pairs at 5.22 Å and in none at 5.32 Å. The real crystal's pattern can be another.", "It isn't an altermagnet, since a translation takes one spin's atoms to the other's, which makes the two spins' bands the same at every k-point. Of the orders that were searched, the best altermagnet lies 58 meV per Pd higher. That compares the best order of each sort on the structure and k-points of the search's rougher runs, and so leaves out what each gains by relaxing.", "The remaining notes are on the crystal's structure and ground state.", "Without a U, the gap in r²SCAN of a compound with moments on an open d shell can be several times too narrow."]}}